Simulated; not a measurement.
{"formula": "Ti2InN", "space_group": "P6_3/mmc", "property": "core-level shift in X-ray photoemission", "of": {"line": "Ti 2p", "reference": "titanium, in space group 194"}, "method": {"name": "r²SCAN without spin–orbit coupling, with a core electron lifted to the Fermi level on one atom in a supercell of 72 atoms, and the valence electrons relaxed (ΔSCF). Our own script subtracts the reference crystal's result", "program": "VASP 6.6.1", "known_error": "In our tests on 43 lines of metals it missed the measured shifts by 0.3 eV on average, and Pd's and Pt's in intermetallics were about 0.6 too high."}, "notes": ["A positive shift is a higher binding energy than the reference's. The initial-state part is from the level's depth in the ground state, and the screening part is positive where the hole is screened less well than in the reference. Satellites, vibrations and surfaces are left out.", "The level's depth is from the crystal's own cell, and the screening part from two runs of the supercell with the same settings, with the hole and without. There the hole's atom is a species of its own, and the others may have softer PAW files.", "The reference was calculated at its measured structure."], "structure": {"cell": {"a": 3.068, "c": 14.036}, "sites": [["Ti", "4f", "1/3", "2/3", 0.5797], ["In", "2c", "1/3", "2/3", 0.25], ["N", "2a", 0, 0, 0]], "relaxed_in": "r²SCAN", "starting_structure": "a calculated one from the Materials Project"}, "values": {"binding_energy_from_the_fermi_level_eV": 454.22, "binding_energy_shift_eV": 0.42, "initial_state_part_eV": 0.45, "screening_part_eV": -0.03, "counted_from": "the Fermi level", "reference_counted_from": "the Fermi level"}, "ground_state": {"method": "r²SCAN", "program": "our DFT code", "energy_above_hull_meV_per_atom": 0, "magnetic_order": "none"}, "run_times": {"this_property": ["VASP, r²SCAN ground state with its core levels, 2 runs: 37 s (2 atoms, 6,776 k-points) and 2.9 min (8 atoms, 1,024 k-points) on 16 vCPUs (AMD EPYC).", "VASP, r²SCAN ΔSCF core-level binding energy from a ground state and a core-hole run, 2 runs: 8.3 min (36 atoms, 4×4×4 k-mesh) and 15 min (72 atoms, 48 k-points) on 16 vCPUs (AMD EPYC).", "Together these used 7.0 vCPU-hours.", "Its runs, timed or not, include those on its reference."]}}